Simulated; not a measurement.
{"formula": "Ni2ZrSn", "space_group": "Fm-3m", "property": "relaxed structure and ground state", "method": {"name": "LDA", "program": "dft", "in_general": "The crystal is relaxed with density functional theory in a plane-wave PAW code, using LDA, the local density approximation, with spin. DFT starts from a learned potential's guess (PET-MAD or PET-OMat) where that lies near the starting structure, and from the starting structure too where the guess goes far. A few collinear magnetic orders are tried wherever a moment survives, and the relaxation keeps the starting symmetry unless such an order lowers it. All this is at 0 K, for perfectly ordered crystals, without zero-point energy, spin–orbit coupling, a Hubbard U or long-range dispersion forces.", "caveats": ["Its PAW files were made for PBE, and in tests two programs' LDA formation energies typically differed by 0.01 eV per atom, and by 0.02 in oxides."]}, "structure": {"cell": {"a": 6.17}, "sites": [["Ni", "8c", 0.25, 0.25, 0.25], ["Zr", "4a", 0, 0, 0], ["Sn", "4b", 0.5, 0.5, 0.5]], "relaxed_in": "LDA", "starting_structure": "a measured one from the Crystallography Open Database", "before_relaxation": {"space_group": "Fm-3m", "cell": {"a": 6.276}, "sites": [["Ni", "8c", 0.25, 0.25, 0.25], ["Zr", "4a", 0, 0, 0], ["Sn", "4b", 0.5, 0.5, 0.5]]}}, "values": {"volume_Å3_per_atom": 14.68, "density_g_per_cm3": 9.26, "formation_energy_eV_per_atom": -0.563, "band_gap_eV": 0.0, "magnetic_order": "none"}, "measured": ["Measured at an unlisted temperature: a = 6.276 Å (Journal of Magnetism and Magnetic Materials 30, 374, 1983; COD 1539558). The relaxed volume is 5.0% smaller."], "notes_on_the_results": {"notes": ["Relaxed Ni₂ZrSn: space group Fm-3m, 4 atoms in the primitive cell, 14.68 Å³ per atom, 9.26 g/cm³", "Neighbours: Ni has 4 Zr at 2.67 Å, 4 Sn at 2.67 Å and 6 Ni at 3.08 Å. Zr has 8 Ni at 2.67 Å and 6 Sn at 3.08 Å. Sn has 8 Ni at 2.67 Å and 6 Zr at 3.08 Å.", "Formation energy: −0.563 eV per atom, from ferromagnetic fcc Ni (space group Fm-3m), ω-Zr (space group P6/mmm; LDA puts this form 15 meV per atom lower than hcp Zr) and white Sn (space group I4_1/amd; LDA puts this form 18 meV per atom lower than grey Sn).", "Magnetism: no moments. No lower state came from starting with parallel spins.", "Band gap (LDA): none, so it is a metal. The density of states at the Fermi level, averaged over about 0.1 eV, is 0.51 per eV per atom."]}, "run_times": {"this_calculation": ["LDA single point, 4 runs (4 atoms): from 2 s (6×6×6 k-mesh, spin-polarised) to 3 s (8×8×8 k-mesh, spin-polarised, light settings) on 4 vCPUs (AMD EPYC), summing to 9 s.", "LDA relaxation, 2 runs (4 atoms): 3 s (9×9×9 k-mesh, 4 steps) and 4 s (15×15×15 k-mesh, 3 steps) on 4 vCPUs (AMD EPYC).", "LDA single point with band energies (4 atoms, 9×9×9 k-mesh, bands at 132 k-points): 3 s on 4 vCPUs (AMD EPYC).", "Together these used 76 vCPU-seconds."]}}